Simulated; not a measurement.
{"formula": "PrInO3", "space_group": "Pnma", "property": "point defect", "of": {"defect": "Sn on In's site"}, "method": {"name": "DD-RSH-CAM supercell at one k-point, with the atoms held where r²SCAN left them after a search in PBEsol, and corrected for its size", "program": "VASP 6.6.1, with our DFT code for the band gap and the permittivities, and pydefect 0.10.1 for the correction", "known_error": "Seventeen donors' levels were 0.19 eV from measured ones on average, but the six deeper than 0.1 eV were 0.4 off and the worst 1.7."}, "notes": ["Charges from +1 to −1 were calculated, in a supercell of 80 atoms whose images lie 11.4 Å apart. There, at one mean-value k-point, away from Γ, VASP relaxed eleven defect structures with PBEsol, and then, with r²SCAN, the best at each charge that the defect held. A relaxation stops, often at its first step in the second functional, once it is predicted to gain under 4 meV more in the first or 8 meV in the second, and that gain is counted. One that runs out of steps may have up to 50 meV left. The size correction (after Kumagai and Oba) uses a static permittivity of 18 to 22 by axis.", "Only the nearest neighbours are listed, so longer bonds may be left out.", "In our tests on nine oxides of Zn, Cd or main-group metals, DD-RSH-CAM's gap was always wider than the measured one, by 0.7 eV on average. So this gap may be too wide, and levels may lie nearer one edge or both than is given.", "The remaining notes are on the crystal's structure and ground state.", "Pr is calculated as trivalent, with its 4f electrons held in the core, so their moment and levels are left out. Its PAW file is pslibrary's, regenerated with an added f projector that was set by agreement with VASP.", "Pr's filled 4f level can really lie above the anions' bands, and narrow the gap greatly.", "The gap in r²SCAN is usually too narrow, unless a real 4f level lies inside it."], "caution": "Some of these results are doubtful; see the notes after them.", "structure": {"cell": {"a": 5.958, "b": 8.205, "c": 5.676}, "sites": [["Pr", "4c", 0.0606, 0.25, 0.4812], ["In", "4a", 0, 0, 0], ["O", "4c", 0.4526, 0.25, 0.6182], ["O", "8d", 0.1971, 0.5618, 0.6945]], "relaxed_in": "r²SCAN", "starting_structure": "a calculated one from the Materials Project"}, "values": {"host_band_gap_eV": 5.25, "stable_charges": [1, -1], "further_charges_may_be_stable": true, "transition_levels": [{"charges": "+1/-1", "above_valence_band_eV": 4.92, "below_conduction_band_eV": 0.33}]}, "ground_state": {"method": "r²SCAN", "program": "our DFT code", "energy_above_hull_meV_per_atom": 0, "magnetic_order_without_4f_moments": "none"}, "notes_on_the_results": {"notes": ["VASP then ran DD-RSH-CAM on three of the defect's structures and on the perfect cell, with the atoms held. Those are the states that were stable in r²SCAN or might become so, and the hybrid hasn't tested any other charge. The valence-band top is the perfect cell's highest level, moved by r²SCAN's step from its k-point to the true top, and the gap of 5.2 eV is DD-RSH-CAM's by our DFT code. The 4f electrons of Pr are held in the core, so any band edge, level or trapping that they would bring is left out. DD-RSH-CAM's share of exact exchange falls from 100% at short range to 23% at long range, which is the inverse of the crystal's electronic permittivity, and is half way between at 0.3 Å.", "As the Fermi level rises through the gap, the defect's charge goes from +1 to −1. (+1/−1) lies 4.92 eV above the valence-band top and 0.33 eV below the conduction-band bottom. It takes more than one electron at once (negative U), and there the charge 0 lies 0.24 eV higher.", "Counting from the valence-band top, the study from r²SCAN's energies, in HSE06's gap of 4.2 eV, has (+1/0) at 4.16 eV. That puts (+1/0) 0.05 eV below HSE06's conduction-band bottom. That study's energy at a charge of 0 isn't plain r²SCAN's, whose self-interaction tends to spread a carrier. The trapped electron's energy is taken from its orbital, as calculated in the same structure without that carrier. Not all of that study's levels are settled.", "At a charge of +1, it has 6 O at 2.09 Å, where In had 6 O at 2.17 Å. At a charge of −1, it has 6 O at 2.27 to 2.33 Å, where In had 6 O at 2.17 Å.", "At a charge of −1 the extra electrons spread widely from each of the search's usual starting structures that settled in PBEsol, whose conduction band lies too low. So four distorted starting structures were relaxed again at a k-point where that band lies 0.60 eV higher. The lowest structure that kept those electrons localised was relaxed in r²SCAN at the usual k-point, and kept them there too.", "No starting structure put a second electron into the first one's distortion, so a state with two may lie lower than any here, which would deepen its level or add one.", "The remaining notes are on the crystal's structure and ground state.", "Learned potentials relaxed some other structures of this formula and put them higher, and DFT didn't calculate them, so one may still be lower."]}, "run_times": {"this_property": ["Our DFT code, r²SCAN DFPT permittivity and Born charges with their ground state (20 atoms, 36 k-points, 144-point k-mesh for the field's response in a reduced basis): 7.0 min on 4 vCPUs (Intel Xeon 6975P-C).", "Our DFT code, RPA@r²SCAN dielectric matrix at one q-point with its ground state (20 atoms, 2 k-points, 1,158 empty bands, 150 eV screening cutoff): 16 s on 16 vCPUs (AMD EPYC).", "Our DFT code, DD-RSH-CAM single point (20 atoms, 24 k-points): 29 s on 16 vCPUs (AMD EPYC).", "Our DFT code, DD-RSH-CAM's screened stand-in single point with band energies (20 atoms, 24 k-points, bands at 2 k-points): 2.5 min on 16 vCPUs (Intel Xeon).", "Our DFT code, r²SCAN single point (20 atoms, 36 k-points): 7 s on 4 vCPUs (AMD EPYC 9R45).", "Our DFT code, HSE06 single point with band energies (20 atoms, 24 k-points, bands at 2 k-points): 57 s on 16 vCPUs (AMD EPYC).", "Our DFT code, r²SCAN single point with band energies (20 atoms, 64 k-points, bands at 4 k-points): 18 s on 4 vCPUs (Intel Xeon 6975P-C).", "Our DFT code, r²SCAN DFPT Γ-point phonons, permittivity and Born charges with their ground state (20 atoms, 36 k-points, 144-point k-mesh for the field's response in a reduced basis): 27 min on 4 vCPUs (Intel Xeon 6975P-C).", "pydefect, finite-size charge corrections, 17 runs: 2 to 3 s each on 4 vCPUs, summing to 42 s.", "Its runs, timed or not, include those on the perfect crystal, and the semilocal search for the defect's structures."]}}